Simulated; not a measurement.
{"formula": "Na2BiAcF8", "space_group": "Pmmm", "property": "electric field gradients and quadrupole couplings", "method": {"name": "r²SCAN", "program": "dft", "known_error": "In our tests on 74 crystals, 83 quadrupole couplings of various elements lay typically 10% from the measured ones, and within 25% four times in five, though small ones can be far off."}, "notes": ["The gradients are for atoms at rest. Vzz is the tensor's principal value of largest size. A coupling is the size of eQVzz/h, for the isotope's tabulated quadrupole moment Q (Stone, IAEA, INDC(NDS)-0833, 2021, and for Bi arXiv:2503.19488). A site's number counts its element's sites in the structure's order. The gradients are calculated with harder PAW data than usual, which can change the gradients at elements other than Bi by about a tenth.", "Spin–orbit coupling is left out, which can move the gradients at and beside Bi. In our tests it moved some heavy elements' by next to nothing, and Bi's in Bi₂Se₃ by over half.", "The remaining notes are on the crystal's structure and ground state.", "Without spin–orbit coupling, the gap in r²SCAN of a compound of Pb, Bi or Po can be far wider than the real one, as it is in PbTe and Bi₂Te₃.", "With spin–orbit coupling a gap in r²SCAN is usually too narrow, so it needn't be nearer the real one than the gap without."], "caution": "Some of these results are doubtful; see the notes after them.", "structure": {"cell": {"a": 4.044, "b": 5.599, "c": 8.048}, "sites": [["Na", "2q", 0, 0, 0.2356], ["Bi", "1f", 0.5, 0.5, 0], ["Ac", "1h", 0.5, 0.5, 0.5], ["F", "2m", 0, 0.2666, 0], ["F", "2n", 0, 0.2469, 0.5], ["F", "4v", 0.5, 0.2557, 0.238]], "relaxed_in": "r²SCAN", "starting_structure": "a calculated one from the Alexandria database"}, "values": {"sites": {"Na": {"Vzz_1e21_V_per_m2": 0.057, "asymmetry": 0.2, "isotope": "23Na", "quadrupole_coupling_size_MHz": 0.143, "highest_NQR_line_MHz": 0.072}, "Bi": {"Vzz_1e21_V_per_m2": -5.73, "asymmetry": 0.51, "Vzz_axis": "along c", "isotope": "209Bi", "quadrupole_coupling_size_MHz": 58.5, "highest_NQR_line_MHz": 9.54}, "Ac": {"Vzz_1e21_V_per_m2": 7.08, "asymmetry": 0.87}, "F1": {"Vzz_1e21_V_per_m2": 4.48, "asymmetry": 0.57}, "F2": {"Vzz_1e21_V_per_m2": 0.44, "asymmetry": 0.78}, "F3": {"Vzz_1e21_V_per_m2": 3.71, "asymmetry": 0.11}}}, "ground_state": {"method": "r²SCAN", "program": "dft", "energy_above_hull_meV_per_atom": 44, "magnetic_order": "none"}, "notes_on_the_results": {"notes": ["By Löwdin's projections, Bi's p orbital along the axis of Vzz holds 0.41 electrons, and the two across it 0.41 each on average. These counts move charge from anions to cations, so they compare only between sites with like neighbours, and to about 0.03 electron. In our tests an imbalance of under 0.2 electron followed the gradient poorly.", "Where the asymmetry is near 1, Vzz's sign and axis say little."]}, "run_times": {"this_property": ["r²SCAN single point with electric field gradients (12 atoms, 210 k-points, 800 eV cutoff): 48 s on 4 vCPUs (Intel Xeon).", "r²SCAN single point (12 atoms, 210 k-points): 45 s on 4 vCPUs (Intel Xeon).", "Together these used 6.2 vCPU-minutes."]}}